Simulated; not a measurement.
{"formula": "BaPdS2", "space_group": "Cmcm", "property": "point defect", "of": {"defect": "Y on Ba's site"}, "method": {"name": "r²SCAN+rVV10 supercell at one k-point, searched from several starting structures in PBEsol, corrected for its size, and set against HSE06's band edges", "program": "VASP 6.6.1, with our DFT code for the band edges and the permittivity, and pydefect 0.10.1 for the correction", "known_error": "Twenty donors' levels were 0.15 eV from measured ones on average, but the seven deeper than 0.1 eV were 0.4 off and the worst 1.4; formation energies were 0.5 eV off for Schottky and Frenkel pairs, nearly all in halides, and a like calculation of neutral oxygen vacancies was 0.8 eV off."}, "notes": ["Charges from +1 to −1 were calculated, in a supercell of 48 atoms whose images lie 10.7 Å apart. There, at one mean-value k-point, away from Γ, VASP relaxed eleven defect structures with PBEsol, and then, with r²SCAN+rVV10, the best at each charge that the defect held. A relaxation stops, often at its first step in the second functional, once it is predicted to gain under 4 meV more in the first or 8 meV in the second, and that gain is counted. One that runs out of steps may have up to 50 meV left. The size correction (after Kumagai and Oba) uses a static permittivity of 10 to 27 by axis, from our DFT code's perturbation theory with r²SCAN. That functional gives this crystal a direct gap of only 0.32 eV, so the permittivity is a rough one, from a coarse k-mesh that avoids the points of high symmetry."], "caution": "Some of these results are doubtful; see the notes after them.", "structure": {"cell": {"a": 6.782, "b": 10.663, "c": 5.6}, "sites": [["Ba", "4c", 0, 0.3496, 0.25], ["Pd", "4a", 0, 0, 0], ["S", "8g", 0.2374, 0.0965, 0.25]], "relaxed_in": "r²SCAN+rVV10", "starting_structure": "a calculated one from the Materials Project"}, "values": {"host_band_gap_eV": 1.19, "stable_charges": [1, 0], "further_charges_may_be_stable": true, "transition_levels": [{"charges": "+1/0", "above_valence_band_eV": null, "below_conduction_band_eV": null}], "formation_energy_with_fermi_level_at_valence_band_top_eV": {"+1": 0.31, "0": null}, "formation_energy_with_fermi_level_in_mid_gap_eV": 0.9, "growth_for_these_energies": {"favours_the_defect": "most", "chemical_potentials_from_elements_at_0_K_eV": {"Y": -5.07, "Ba": -4.05}, "in_equilibrium_with": ["the phases into which the crystal would decompose, in its place", "solid BaS from the Materials Project", "solid PdS from the Materials Project", "solid Pd₁₆S₇ from the Materials Project", "solid BaY₂S₄ from the Materials Project"]}}, "ground_state": {"method": "r²SCAN+rVV10", "program": "our DFT code", "energy_above_hull_meV_per_atom": 15, "magnetic_order": "none"}, "notes_on_the_results": {"notes": ["Aligned by the mean electrostatic potential, HSE06's valence-band top lies 0.67 eV below r²SCAN+rVV10's, and its conduction-band bottom 0.24 eV above r²SCAN+rVV10's, whose gap is 0.28 eV with the supercell's settings. Unless it is said below, a deep level stays put while those edges move, so its depth changes by that edge's shift.", "The level (+1/0) isn't settled: at a charge of 0, not every starting structure settled in the search for a distortion that traps its electron. It isn't known whether the defect can turn negative.", "At a charge of +1, it has 6 S at 2.81 to 2.88 Å, where Ba had 8 S at 3.14 to 3.37 Å (of which 2 S are now 3.94 Å away), and lies 0.6 Å off the site.", "These energies put the crystal 15 meV per atom above its competing phases of other formulas, which is within the functional's error, so it is taken as level with them, which narrows the chemical potentials' range or fixes them.", "At a charge of −1 the extra electrons spread widely from each of the search's usual starting structures that settled in PBEsol, whose conduction band lies too low. So four distorted starting structures were relaxed again at a k-point where that band lies 0.19 eV higher. None gave a settled structure with those electrons localised in the gap. A DX centre isn't ruled out.", "These further numbers aren't settled. With a calculated band mass of 0.53 free-electron masses, a hydrogen-like model would bind the electron at a charge of 0 by roughly 0.021 eV.", "These numbers aren't settled, and are only for information. With the Fermi level at the valence-band top, the formation energy came out at 1.48 eV or less at a charge of 0. A bound isn't a run's energy, but that of the next charge with a weakly bound carrier added.", "Only the nearest neighbours are listed, so longer bonds may be left out. Where Y has a partly filled d shell, its levels are less sure, since r²SCAN misplaces such a shell.", "The remaining notes are on the crystal's structure and ground state.", "In r²SCAN+rVV10, a gap as narrow as this crystal's is often half the real one, or less."]}, "run_times": {"this_property": ["Our DFT code, r²SCAN single point, 2 runs (8 atoms): 9 s (48 k-points) and 11 s (192 k-points) on 4 vCPUs (AMD EPYC).", "Our DFT code, r²SCAN single point with band energies, 3 runs (8 atoms): from 6 s (105 k-points, bands at 4 k-points) to 20 s (120 k-points, bands at 108 k-points) on 4 vCPUs (AMD EPYC), summing to 37 s.", "Our DFT code, HSE06 single point with band energies (8 atoms, 105 k-points, bands at 1 k-point): 78 s on 16 vCPUs (AMD EPYC).", "Our DFT code, r²SCAN DFPT permittivity and Born charges with their ground state (8 atoms, 48 k-points): 3.3 min on 4 vCPUs (AMD EPYC).", "Our DFT code, r²SCAN DFPT Γ-point phonons with their ground state (8 atoms, 48 k-points): 5.0 min on 16 vCPUs (AMD EPYC).", "pydefect, finite-size charge corrections, 9 runs: 2 to 4 s each on 4 vCPUs (Intel Xeon), summing to 21 s.", "Its runs, timed or not, include those on the perfect crystal, and any on an element, but not those behind its hull of competing phases."]}}